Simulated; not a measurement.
{"formula": "MgGaAlTe2Se2", "space_group": "C2", "property": "lattice thermal conductivity", "of": {"temperature_K": 600}, "method": {"name": "the phonons' Boltzmann equation with three-phonon, four-phonon and isotope scattering, and wave-like tunnelling between branches, on forces from r²SCAN+rVV10", "program": "The DFT code, phono3py 4.13 and FourPhonon 1.3, with our own scripts for the force constants", "known_error": "In our test of r²SCAN near 300 K on 44 crystals that are bonded in three dimensions, it lay typically 13% above single crystals' measured values and 50% above polycrystals', and one in ten was off by a factor of 2."}, "notes": ["Ga and Al are ordered here on sites with like surroundings, over which a real sample may mix them at random. The conductivity is the ordered model's. Scattering by disorder is left out, so the disordered alloy's may be several times lower, above all where it mixes unlike masses.", "The conductivity is a mean over directions, for the perfect lattice as it is at 0 K, whether or not that survives to this temperature.", "The force constants were fitted to the forces in 206 randomly displaced supercells, with Born charges found by perturbation theory with r²SCAN.", "The strongest bonds set the cubic forces' share, which says little of a loosely held atom.", "The carriers' medians are weighted by the heat that each mode carries, and that of the free path needn't be the product of the other two. These medians follow whichever modes still carry the heat, so more scattering can raise them.", "Branches are counted from the lowest at each wavevector.", "The phonons' mesh has 1,638 wavevectors, and a listed mode's share of the heat is that of all its equivalent wavevectors together. The modes nearest Γ also stand for the longer waves that the mesh misses, so their shares, and those of the lowest frequencies, depend on the mesh.", "Tunnelling between branches is in the conductivity, and is left out of the shares of the heat and of the medians.", "Wavevectors q are in the reciprocal axes of the conventional cell.", "The values leave out spin–orbit coupling.", "The remaining notes are on the crystal's structure and ground state.", "The gap in r²SCAN+rVV10 is typically 20 to 30% too narrow, by our tests.", "With spin–orbit coupling a gap in r²SCAN+rVV10 is usually too narrow, so it needn't be nearer the real one than the gap without."], "structure": {"cell": {"a": 8.348, "b": 11.104, "c": 5.912, "beta": 133.16}, "sites": [["Mg", "2a", 0, 0, 0], ["Ga", "2a", 0, 0.4888, 0], ["Al", "2b", 0, 0.7265, 0.5], ["Te", "4c", 0.2255, 0.3485, 0.4847], ["Se", "4c", 0.2275, 0.6212, 0.9876]], "relaxed_in": "r²SCAN+rVV10", "starting_structure": "a calculated one from the Open Quantum Materials Database"}, "values": {"conductivity_W_per_m_K": 2.6, "conductivity_by_axis_W_per_m_K": {"a": 2.5, "b": 2.9, "c": 2.5}, "principal_conductivities_W_per_m_K": [2.4, 2.5, 2.9], "isotopically_pure_conductivity_W_per_m_K": 2.7, "conductivity_in_100_nm_grains_W_per_m_K": 1.8, "conductivity_by_axis_within_one_100_nm_grain_W_per_m_K": {"a": 1.7, "b": 1.9, "c": 1.6}, "frequency_below_which_heat_is_carried_in_100_nm_grains_cm-1": {"50%": 42, "90%": 90}, "percent_of_heat_by_the_lowest_three_branches_in_100_nm_grains": 75, "lattice_thermal_diffusivity_mm2_per_s": 1.8, "isochoric_heat_capacity_MJ_per_m3_K": 1.42, "heat_carriers": {"median_free_path_nm": 41, "median_speed_km_per_s": 2.0, "median_lifetime_ps": 18, "percent_of_heat_capacity_that_carries_half_the_heat": 1.2}, "frequency_below_which_heat_is_carried_cm-1": {"50%": 35, "90%": 80}, "percent_of_heat_by_frequency_cm-1": {"0 to 10": 3, "10 to 20": 19, "20 to 30": 20, "30 to 40": 18, "40 to 50": 15, "50 to 60": 7, "60 to 70": 5, "70 to 80": 3, "80 to 90": 3, "90 to 100": 2, "over 100": 4}, "percent_of_heat_by_branch": {"1": 32, "2": 29, "3": 22, "4": 3, "5": 2, "6": 2, "7 to 21": 10}, "modes_that_carry_the_most_heat": [{"branch": 3, "at": "q = (0, 1/7, 0)", "equivalent_wavevectors": 2, "frequency_cm-1": 14, "speed_km_per_s": 3.2, "lifetime_ps": 97, "percent_of_heat": 1.6}, {"branch": 1, "at": "q = (0, 1/7, 1/13)", "equivalent_wavevectors": 4, "frequency_cm-1": 12, "speed_km_per_s": 2.0, "lifetime_ps": 110, "percent_of_heat": 1.4}, {"branch": 3, "at": "q = (0, 0, 1/13)", "equivalent_wavevectors": 2, "frequency_cm-1": 20, "speed_km_per_s": 3.3, "lifetime_ps": 60, "percent_of_heat": 1.3}, {"branch": 1, "at": "q = (0, 1/7, 0)", "equivalent_wavevectors": 2, "frequency_cm-1": 9, "speed_km_per_s": 2.5, "lifetime_ps": 140, "percent_of_heat": 1.3}, {"branch": 3, "at": "q = (1/9, 1/7, −1/13)", "equivalent_wavevectors": 4, "frequency_cm-1": 26, "speed_km_per_s": 3.9, "lifetime_ps": 28, "percent_of_heat": 1.3}, {"branch": 2, "at": "q = (0, 1/7, 0)", "equivalent_wavevectors": 2, "frequency_cm-1": 12, "speed_km_per_s": 2.5, "lifetime_ps": 140, "percent_of_heat": 1.3}, {"branch": 3, "at": "q = (0, 1/7, 1/13)", "equivalent_wavevectors": 4, "frequency_cm-1": 30, "speed_km_per_s": 3.8, "lifetime_ps": 26, "percent_of_heat": 1.3}, {"branch": 3, "at": "q = (1/9, 0, −1/13)", "equivalent_wavevectors": 2, "frequency_cm-1": 19, "speed_km_per_s": 3.8, "lifetime_ps": 48, "percent_of_heat": 1.2}], "heat_capacity_weighted_anharmonic_linewidth_percent_of_frequency": 2.2, "cubic_forces_at_classical_thermal_displacements_percent_of_harmonic": 26, "four_phonon_percent_of_heat_carrying_phonons_scattering": 15, "tunnelling_percent_of_conductivity": 3}, "ground_state": {"method": "r²SCAN+rVV10", "program": "dft", "energy_above_hull_meV_per_atom": 45, "magnetic_order": "none"}, "notes_on_the_results": {"notes": ["The direction of the lowest principal value lies 18° from c.", "The conductivity would be 18% higher without four-phonon scattering, and 1% lower in the relaxation-time approximation.", "Our own correction for the longest sound waves, which phono3py's mesh samples poorly, gives 10% of the conductivity.", "The grains' walls are taken to scatter every phonon. The conductivity in grains includes 0.07 W/(m K) of tunnelling, which was calculated again with the walls' scattering added to the modes' widths. The values by axis within one grain include tunnelling.", "By the fitted force constants, the lowest optical mode at Γ is 61 cm⁻¹, with 63% of its kinetic energy on Te, 20% on Se and 10% on Ga; and the lowest mode of the waves that double the cell, at q = (1/2, 1/2, 0), is 37 cm⁻¹, with 43% of its kinetic energy on Te, 34% on Se and 13% on Ga. Under 40 cm⁻¹ the fit can be off by tens of cm⁻¹, and can hide a weak instability. A mode can be low because its atoms are heavy, so these shares needn't show which atom is held most loosely.", "A separate calculation of its harmonic spectrum, by frozen waves, found no imaginary mode at its own wavevectors."]}, "run_times": {"this_property": ["Drawing of randomly displaced supercells: 2 s on 4 vCPUs (AMD EPYC).", "r²SCAN+rVV10 single point, 148 runs: from 6 s (35 atoms, 9 k-points) to 31 s (35 atoms, 12 k-points) on 16 vCPUs, summing to 35 min.", "r²SCAN+rVV10 single point, 62 runs: from 22 s (21 atoms, 9 k-points) to 41 s (28 atoms, 2×2×2 k-mesh) on 4 vCPUs (Intel Xeon), summing to 33 min.", "r²SCAN DFPT permittivity and Born charges with their ground state (7 atoms, 75 k-points, further k-points of its own for the field's response): 53 s on 16 vCPUs (Intel Xeon).", "phono3py and FourPhonon, phonon Boltzmann transport with three-phonon scattering and randomly sampled four-phonon processes, after a fit of force constants to given forces (7 atoms, 1,638 three-phonon q-points): 5.9 min on 16 vCPUs (AMD EPYC).", "Together these used 13 vCPU-hours."]}}